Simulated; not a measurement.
{"formula": "Ga2TeS2", "space_group": "I4_1md", "property": "shifts of the vibrations at Γ with pressure", "method": {"name": "harmonic modes at Γ, from force constants by displacements in r²SCAN+rVV10, in cells with 2% less and more volume, with the shape and atoms relaxed", "program": "The DFT code, with our own scripts for the modes and their slopes", "known_error": "In our tests on 14 insulators without moments, half of 62 measured slopes, all under 10 cm⁻¹ per GPa, were met within 0.4, and nine in ten within 1.1."}, "notes": ["A Grüneisen parameter is −d ln ν/d ln V, and a slope is that times the frequency over the bulk modulus, both at zero pressure and 0 K.", "In our tests, two codes' Grüneisen parameters differed by up to 0.15 for lines above 170 cm⁻¹, and mostly by up to 0.4 for those from 90 to 150, and none under 90 was compared. For a line near 90 cm⁻¹ that pressure softens fast, they were −5.9 and −4.4.", "Polar modes are taken at their transverse frequencies.", "The values leave out spin–orbit coupling.", "The remaining notes are on the crystal's structure and ground state.", "The gap in r²SCAN+rVV10 is typically 20 to 30% too narrow, by our tests.", "With spin–orbit coupling a gap in r²SCAN+rVV10 is usually too narrow, so it needn't be nearer the real one than the gap without."], "structure": {"cell": {"a": 7.079, "c": 10.117}, "sites": [["Ga", "8b", 0, 0.2222, 0], ["Te", "4a", 0, 0, 0.5883], ["S", "8b", 0, 0.2579, 0.2248]], "relaxed_in": "r²SCAN+rVV10", "starting_structure": "a calculated one from the Materials Project"}, "values": {"highest_mode_slope_cm-1_per_GPa": 9.6, "highest_mode_gruneisen_parameter": 0.8, "least_gruneisen_parameter_of_modes_from_50_cm-1": -1.4, "modes": [{"frequency_cm-1": 55, "symmetry": "E", "allowed_in": "Raman and infrared", "gruneisen_parameter": 1.6, "slope_cm-1_per_GPa": 2.8, "kinetic_energy_and_motion": "Te 85%"}, {"frequency_cm-1": 65, "symmetry": "B2", "allowed_in": "Raman", "gruneisen_parameter": -1.4, "slope_cm-1_per_GPa": -2.8, "kinetic_energy_and_motion": "Ga 75%, S 25%"}, {"frequency_cm-1": 72, "symmetry": "E", "allowed_in": "Raman and infrared", "gruneisen_parameter": 0.1, "slope_cm-1_per_GPa": 0.2, "kinetic_energy_and_motion": "Ga 58%, Te 29%"}, {"frequency_cm-1": 80, "symmetry": "B1", "allowed_in": "Raman", "gruneisen_parameter": 0.7, "slope_cm-1_per_GPa": 1.8, "kinetic_energy_and_motion": "Te 74%, Ga 23%"}, {"frequency_cm-1": 114, "symmetry": "E", "allowed_in": "Raman and infrared", "gruneisen_parameter": 0.1, "slope_cm-1_per_GPa": 0.3, "kinetic_energy_and_motion": "Ga 61%, S 37%"}, {"frequency_cm-1": 116, "symmetry": "A2", "allowed_in": "neither Raman nor infrared", "gruneisen_parameter": 0.1, "slope_cm-1_per_GPa": 0.3, "kinetic_energy_and_motion": "Ga 87%"}, {"frequency_cm-1": 128, "symmetry": "A1", "allowed_in": "Raman and infrared", "gruneisen_parameter": 0.2, "slope_cm-1_per_GPa": 0.9, "kinetic_energy_and_motion": "Ga 48%, Te 41%"}, {"frequency_cm-1": 201, "symmetry": "B1", "allowed_in": "Raman", "gruneisen_parameter": 0.07, "slope_cm-1_per_GPa": 0.4, "kinetic_energy_and_motion": "Ga 65%, S 29%"}, {"frequency_cm-1": 203, "symmetry": "E", "allowed_in": "Raman and infrared", "gruneisen_parameter": 0.39, "slope_cm-1_per_GPa": 2.4, "kinetic_energy_and_motion": "Te 45%, Ga 41%"}, {"frequency_cm-1": 214, "symmetry": "A1", "allowed_in": "Raman and infrared", "gruneisen_parameter": 0.44, "slope_cm-1_per_GPa": 2.9, "kinetic_energy_and_motion": "Ga 50%, S 30%, Te 20%"}, {"frequency_cm-1": 229, "symmetry": "B1", "allowed_in": "Raman", "gruneisen_parameter": 0.32, "slope_cm-1_per_GPa": 2.2, "kinetic_energy_and_motion": "Ga 71%, Te 19%"}, {"frequency_cm-1": 260, "symmetry": "B2", "allowed_in": "Raman", "gruneisen_parameter": 0.62, "slope_cm-1_per_GPa": 4.9, "kinetic_energy_and_motion": "S 75%, Ga 25%; stretches Ga–S"}, {"frequency_cm-1": 271, "symmetry": "E", "allowed_in": "Raman and infrared", "gruneisen_parameter": 0.55, "slope_cm-1_per_GPa": 4.5, "kinetic_energy_and_motion": "S 72%, Ga 28%; stretches Ga–S"}, {"frequency_cm-1": 284, "symmetry": "A2", "allowed_in": "neither Raman nor infrared", "gruneisen_parameter": 0.85, "slope_cm-1_per_GPa": 7.4, "kinetic_energy_and_motion": "S 87%; stretches Ga–S"}, {"frequency_cm-1": 321, "symmetry": "E", "allowed_in": "Raman and infrared", "gruneisen_parameter": 0.71, "slope_cm-1_per_GPa": 7.0, "kinetic_energy_and_motion": "S 63%, Ga 37%; stretches Ga–S"}, {"frequency_cm-1": 329, "symmetry": "B1", "allowed_in": "Raman", "gruneisen_parameter": 0.77, "slope_cm-1_per_GPa": 7.8, "kinetic_energy_and_motion": "S 69%, Ga 31%; stretches Ga–S"}, {"frequency_cm-1": 331, "symmetry": "A1", "allowed_in": "Raman and infrared", "gruneisen_parameter": 0.61, "slope_cm-1_per_GPa": 6.2, "kinetic_energy_and_motion": "S 80%, Ga 20%; stretches Ga–S"}, {"frequency_cm-1": 342, "symmetry": "E", "allowed_in": "Raman and infrared", "gruneisen_parameter": 0.94, "slope_cm-1_per_GPa": 9.9, "kinetic_energy_and_motion": "S 78%, Ga 22%; stretches Ga–S"}, {"frequency_cm-1": 358, "symmetry": "A1", "allowed_in": "Raman and infrared", "gruneisen_parameter": 0.62, "slope_cm-1_per_GPa": 6.8, "kinetic_energy_and_motion": "S 60%, Ga 39%; stretches Ga–S"}, {"frequency_cm-1": 392, "symmetry": "B1", "allowed_in": "Raman", "gruneisen_parameter": 0.8, "slope_cm-1_per_GPa": 9.6, "kinetic_energy_and_motion": "S 89%; stretches Ga–S"}], "bulk_modulus_GPa": 33, "percent_change_of_axes_for_1_percent_of_volume": {"a": 0.32, "c": 0.36}}, "ground_state": {"method": "r²SCAN+rVV10", "program": "dft", "energy_above_hull_meV_per_atom": 0, "magnetic_order": "none"}, "notes_on_the_results": {"notes": ["A separate calculation of its harmonic spectrum, by frozen waves, found no imaginary mode at its own wavevectors."]}, "run_times": {"this_property": ["r²SCAN+rVV10 relaxation in a fixed cell, 5 runs (10 atoms, 144 k-points): from 8 s (2 steps) to 16 s (4 steps) on 16 vCPUs (AMD EPYC), summing to 59 s.", "r²SCAN+rVV10 finite-difference Γ-point phonons with their ground state, 3 runs (10 atoms, 75 k-points): 34 to 40 s each on 16 vCPUs (AMD EPYC), summing to 1.9 min.", "Together these used 46 vCPU-minutes."]}}